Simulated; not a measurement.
{"formula": "Ca2AlSi2", "space_group": "Immm", "property": "electric field gradients and quadrupole couplings", "method": {"name": "r²SCAN", "program": "dft", "known_error": "In our tests on 74 crystals, 83 quadrupole couplings of various elements lay typically 10% from the measured ones, and within 25% four times in five, though small ones can be far off."}, "notes": ["The gradients are for atoms at rest. Vzz is the tensor's principal value of largest size. A coupling is the size of eQVzz/h, for the isotope's tabulated quadrupole moment Q (Stone, IAEA, INDC(NDS)-0833, 2021)."], "caution": "Some of these results are doubtful; see the notes after them.", "structure": {"cell": {"a": 4.117, "b": 5.706, "c": 9.23}, "sites": [["Ca", "4i", 0, 0, 0.2903], ["Al", "2b", 0, 0.5, 0.5], ["Si", "4g", 0, 0.2874, 0]], "relaxed_in": "r²SCAN", "starting_structure": "a calculated one from the Alexandria database"}, "values": {"sites": {"Ca": {"Vzz_1e21_V_per_m2": -0.66, "asymmetry": 0.25, "isotope": "43Ca", "quadrupole_coupling_size_MHz": 0.647, "highest_NQR_line_MHz": 0.138}, "Al": {"Vzz_1e21_V_per_m2": -0.77, "asymmetry": 0.37, "Vzz_axis": "along c", "isotope": "27Al", "quadrupole_coupling_size_MHz": 2.73, "highest_NQR_line_MHz": 0.799}, "Si": {"Vzz_1e21_V_per_m2": -3.09, "asymmetry": 0.8}}}, "ground_state": {"method": "r²SCAN", "program": "dft", "energy_above_hull_meV_per_atom": 74, "magnetic_order": "none"}, "notes_on_the_results": {"notes": ["By Löwdin's projections, Al's p orbital along the axis of Vzz holds 0.96 electrons, and the two across it 0.70 each on average. These counts move charge from anions to cations, so they compare only between sites with like neighbours, and to about 0.03 electron. In our tests such counts followed large changes of a gradient, but not always those of about 10%.", "At Ca and Si, a coarser mesh of k-points may change the gradient by up to a quarter, or by 0.04 × 10²¹ V/m² where it is small.", "Where the asymmetry is near 1, Vzz's sign and axis say little.", "The remaining notes are on the crystal's structure and ground state.", "Another structure of this formula, one from Alexandria in space group P4/mbm, lies 19 meV per atom below the crystal."]}, "run_times": {"this_property": ["r²SCAN single point with electric field gradients (5 atoms, 3,645 k-points): 6 s on 16 vCPUs (Intel Xeon).", "r²SCAN single point with electric field gradients (5 atoms, 1,944 k-points): 17 s on 4 vCPUs (Intel Xeon).", "r²SCAN single point (5 atoms, 864 k-points): 25 s on 4 vCPUs (Intel Xeon).", "Together these used 4.4 vCPU-minutes."]}}